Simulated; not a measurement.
{"formula": "Ba2YSn2F11", "space_group": "P3_2", "property": "Mössbauer parameters", "of": {"nucleus": "119Sn"}, "method": {"name": "r²SCAN", "program": "dft", "known_error": "In our tests its isomer shifts missed 27 measured ones by 0.12 mm/s on average, and its splittings were typically a quarter off, and too large for tin(II)."}, "notes": ["The parameters are for atoms at rest. Velocities are for the γ ray of 23.87 keV. The splitting has the sign of eQVzz, for the excited level's tabulated quadrupole moment Q of −132 mb (Stone, IAEA, INDC(NDS)-0833, 2021). A site's number counts its element's sites in the structure's order.", "The isomer shift is against CaSnO₃ or SnO₂, from the density at the nucleus by a straight line that is fitted to the measured shifts of 27 sites. How well it ranks similar crystals hasn't been tested.", "Spin–orbit coupling is left out, which can move the gradients at and beside Sn. In our tests it moved some heavy elements' by next to nothing, and Bi's in Bi₂Se₃ by over half.", "The remaining notes are on the crystal's structure and ground state.", "The gap of a halide in r²SCAN is typically 25 to 35% too narrow, by our tests."], "caution": "The crystal's structure or ground state is in some doubt; see the notes after the results.", "values": {"sites": {"Sn1": {"isomer_shift_mm_per_s": 3.37, "quadrupole_splitting_mm_per_s": 1.4, "Vzz_1e21_V_per_m2": -16.5, "asymmetry": 0.4, "Vzz_axis": "at 38° to its shortest bond (to F)"}, "Sn2": {"isomer_shift_mm_per_s": 3.45, "quadrupole_splitting_mm_per_s": 1.94, "Vzz_1e21_V_per_m2": -23.2, "asymmetry": 0.24, "Vzz_axis": "at 34° to its shortest bond (to F)"}}, "mean_isomer_shift_mm_per_s": 3.41}, "structure": {"cell": {"a": 8.08, "c": 14.488}, "sites": [["Ba", "3a", -0.0069, 0.1502, 0], ["Ba", "3a", 0.4513, 0.1255, 0.7997], ["Y", "3a", 0.1567, 0.4746, 0.2154], ["Sn", "3a", 0.1176, 0.3984, 0.7234], ["Sn", "3a", 0.4394, 0.3495, 0.548], ["F", "3a", 0.0933, 0.6937, 0.4452], ["F", "3a", 0.1847, 0.0266, 0.5204], ["F", "3a", 0.0052, 0.8437, 0.0734], ["F", "3a", 0.1943, 0.838, 0.6847], ["F", "3a", 0.1737, 0.7477, 0.2358], ["F", "3a", 0.1874, 0.5374, 0.5856], ["F", "3a", 0.0969, 0.565, 0.0736], ["F", "3a", 0.2635, 0.0715, 0.9563], ["F", "3a", 0.5204, 0.1501, 0.6032], ["F", "3a", 0.5139, 0.2669, 0.4271], ["F", "3a", 0.4687, 0.2116, 0.2252]], "relaxed_in": "r²SCAN", "starting_structure": "a calculated one from the Materials Project"}, "ground_state": {"method": "r²SCAN", "program": "dft", "energy_above_hull_meV_per_atom": 74, "magnetic_order": "none"}, "notes_on_the_results": {"notes": ["By Löwdin's projections, Sn1's valence shell holds 1.66 s and 1.15 p electrons, of which the p orbital along the axis of Vzz holds 0.52 electrons, and the two across it 0.32 each on average; Sn2's valence shell holds 1.68 s and 1.18 p electrons, of which the p orbital along the axis of Vzz holds 0.53 electrons, and the two across it 0.33 each on average. These counts move charge from anions to cations, so they compare only between sites with like neighbours, and to about 0.03 electron. In our tests such counts followed large changes of a gradient, but not always those of about 10%. In a few test crystals an s electron was worth about +3.6 mm/s of shift, and a p electron −0.4.", "The remaining notes are on the crystal's structure and ground state.", "The crystal's relaxation moved far from the starting structure."]}, "run_times": {"this_property": ["r²SCAN single point with electric field gradients (48 atoms, 75 k-points): 38 s on 16 vCPUs (Intel Xeon).", "r²SCAN single point (48 atoms, 75 k-points): 41 s on 16 vCPUs (AMD EPYC).", "Together these used 21 vCPU-minutes."]}}